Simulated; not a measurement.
{"formula": "Mg3Cd", "space_group": "P6_3/mmc", "property": "the elastic constants, and the bulk, shear and Young's moduli, in a hybrid", "method": {"name": "small strains in a hybrid, starting from the crystal as relaxed in r²SCAN0", "program": "dft", "run_in": "r²SCAN0", "as_run": ["The DFT code strained the relaxed crystal in r²SCAN0. Its stresses are corrected for a coarse k-mesh by runs of r²SCAN. r²SCAN has next to no gap there, so that correction is rough. With unscreened exchange a metal's shear constants may be further off."], "in_general": "The crystal is strained slightly along each independent direction, in the hybrid that relaxed it and its own magnetic order. Each cell's atoms are relaxed on a coarse k-mesh, and r²SCAN's change of stress on a fine one corrects for that, except in a magnetic or correlated insulator, or where a strain nearly closes r²SCAN's gap. The moduli are Hill's means at 0 K. The DFT code relaxes the crystal and each strained cell's atoms, and gives the stresses. Our own scripts combine them and fit the constants.", "caveats": ["Those differ slightly, which adds to the error of any difference between the runs, and can by itself fail a check."]}, "caution": "Some of these results are doubtful; see the notes after them.", "structure": {"cell": {"a": 6.311, "c": 4.966}, "sites": [["Mg", "6h", 0.8315, 0.663, 0.25], ["Cd", "2c", "1/3", "2/3", 0.25]], "relaxed_in": "r²SCAN0", "starting_structure": "a calculated one from the Materials Project"}, "values": {"bulk_modulus_in_GPa": 45, "shear_modulus_in_GPa": 25, "Young's_modulus_in_GPa": 64}, "notes_on_the_results": {"notes": ["The DFT code strained the relaxed crystal in r²SCAN0. Its stresses are corrected for a coarse k-mesh by runs of r²SCAN. r²SCAN has next to no gap there, so that correction is rough. With unscreened exchange a metal's shear constants may be further off.", "Elastic constants in GPa (atoms relaxed under strains of about 2%, x along a and y in the plane of a and b): C₁₁ = 73.0, C₁₂ = 26.5, C₁₃ = 35.0, C₃₃ = 68.0, C₄₄ = 34.6.", "A polycrystal, by Hill's mean: bulk modulus 45.2 GPa, shear modulus 25.2 GPa, Young's modulus 63.9 GPa, Poisson's ratio 0.26.", "With 150 k-points on the coarse mesh in place of 80, the bulk and shear moduli are 45.8 and 19.3 GPa, and single strains' stiffnesses move by up to 46%.", "Held at the hybrid's lattice and not its own, and with its atoms relaxed, r²SCAN gives a bulk modulus of 45.1 GPa and a shear modulus of 25.4 GPa."], "on_the_method": {"caveats": ["With 150 k-points on the coarse mesh in place of 80, the bulk and shear moduli are 45.8 and 19.3 GPa, and single strains' stiffnesses move by up to 46%."]}}, "run_times": {"this_calculation": ["r²SCAN relaxation in a fixed cell for the elastic constants, 5 runs (8 atoms, 1,694 k-points): from 12 s (1 step) to 2.0 min (4 steps) on 16 vCPUs, summing to 4.9 min.", "r²SCAN0 relaxation in a fixed cell for the elastic constants, 4 runs (8 atoms, 80 k-points): from 44 s (1 step) to 2.6 min (3 steps) on 16 vCPUs, summing to 5.7 min.", "r²SCAN single point for the elastic constants, 8 runs (8 atoms): from 5 s (80 k-points) to 9 s (150 k-points) on 4 vCPUs (AMD EPYC), summing to 53 s.", "r²SCAN single point for the elastic constants, 2 runs (8 atoms, 1,694 k-points): 14 to 15 s each on 4 vCPUs (AMD EPYC).", "r²SCAN single point for the elastic constants, 2 runs (8 atoms, 1,694 k-points): 11 to 13 s each on 16 vCPUs (AMD EPYC).", "r²SCAN0 single point for the elastic constants, 4 runs (8 atoms, 150 k-points): 30 s to 1.7 min each on 16 vCPUs, summing to 3.7 min.", "Together these used 4.0 vCPU-hours."]}}